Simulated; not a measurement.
{"formula": "C4H5F2NO2", "space_group": "P2_1/c", "property": "effective masses", "method": {"name": "r²SCAN+rVV10 without spin–orbit coupling or phonons, as the bare bands' conductivity masses, averaged over each edge's carriers at 300 K", "program": "The DFT code and BoltzTraP2 26.3.1"}, "notes": ["A carrier's mass is the harmonic mean over directions.", "The distance to the next band is the least at one k-point, among the states within 0.1 eV of the edge.", "Values are capped at 50 mₑ. A heavier mass is only rough, and the interpolation's noise can make it far too light.", "The remaining notes are on the crystal's structure and ground state.", "In a crystal of molecules, the gap in r²SCAN+rVV10 was typically 35 to 45% narrower than by G₀W₀ in our tests."], "structure": {"cell": {"a": 9.076, "b": 5.117, "c": 10.502, "beta": 94.87}, "sites": [["C", "4e", 0.1296, 0.1715, 0.1457], ["C", "4e", 0.2329, -0.0179, 0.5117], ["C", "4e", 0.2765, 0.5128, 0.2492], ["C", "4e", 0.3443, 0.5546, 0.1248], ["H", "4e", 0.0765, 0.2159, 0.9584], ["H", "4e", 0.1677, 0.6973, 0.9997], ["H", "4e", 0.19, 0.6582, 0.2588], ["H", "4e", 0.29, 0.0157, 0.4262], ["H", "4e", 0.3608, 0.5202, 0.3292], ["O", "4e", 0.0521, 0.5226, 0.6581], ["O", "4e", 0.2137, 0.2444, 0.7495], ["N", "4e", 0.1387, 0.2039, 0.5342], ["F", "4e", 0.4026, 0.6998, 0.6214], ["F", "4e", 0.4595, 0.1177, 0.6178]], "relaxed_in": "r²SCAN+rVV10", "starting_structure": "a measured one from the Crystallography Open Database"}, "values": {"electron_mass_mₑ": 3.4, "electron_masses_by_direction_mₑ": {"along b": 1.6, "normal to the ab plane": 4.3, "along a": 35}, "electron_density_of_states_mass_mₑ": 4.0, "effective_density_of_conduction_states_at_300_K_per_cm3": 2e+20, "conduction_bottom_at": "Γ", "distance_to_the_next_conduction_band_eV": 0.0, "hole_mass_mₑ": 11, "hole_masses_by_direction_mₑ": {"along b": 4.3, "along c": 31, "normal to the bc plane": "over 50"}, "hole_density_of_states_mass_mₑ": 11, "effective_density_of_valence_states_at_300_K_per_cm3": 9.7e+20, "valence_top_at": "Γ", "distance_to_the_next_valence_band_eV": 0.0}, "ground_state": {"method": "r²SCAN+rVV10", "program": "dft", "energy_above_hull_meV_per_atom": 249, "magnetic_order": "none"}, "notes_on_the_results": {"notes": ["Holes, whose edge lies at Γ: 4.31 mₑ along b, 31.2 along c and 440 normal to the bc plane, with a harmonic mean of 11.3. Their density-of-states mass, with all bands and valleys, is 11.5 mₑ. At the edge's own wavevector, the next band lies 0.03 eV lower. Among the states within 0.1 eV of the edge, that vertical distance falls to zero.", "The remaining notes are on the crystal's structure and ground state.", "Its volume ends 9% smaller than in the measured structure from which it began. The calculation leaves out thermal and zero-point expansion."], "on_the_method": {"known_error": "We have no test on crystals of molecules or on bands as narrow as its electrons' and holes', whose masses depend strongly on the functional, and whose real carriers often hop as small polarons."}}, "run_times": {"this_property": ["r²SCAN+rVV10 single point with band energies, 6 runs (56 atoms, 24 k-points): from 5 s (bands at 1 k-point) to 52 s (bands at 320 k-points) on 16 vCPUs, summing to 2.6 min.", "BoltzTraP2, band interpolation and Boltzmann transport (56 atoms, 8 bands, 310 irreducible k-points): 4 s on 4 vCPUs (AMD EPYC).", "Together these used 42 vCPU-minutes."]}}